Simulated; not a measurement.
{"formula": "Ba5Y8Zn4O21", "space_group": "I4/m", "property": "lattice thermal conductivity", "of": {"temperature_K": 600}, "method": {"name": "the phonons' Boltzmann equation with three-phonon, four-phonon and isotope scattering, and wave-like tunnelling between branches, on forces from r²SCAN", "program": "The DFT code, phono3py 4.13 and FourPhonon 1.3, with our own scripts for the force constants", "known_error": "In our test of r²SCAN near 300 K on 7 crystals with such strongly damped phonons, it was typically a factor of 1.4 from the measured value, and mostly too low."}, "notes": ["The crystal is taken as perfectly ordered, and any mixing of its elements on one kind of site, as in a solid solution, would usually lower the conductivity, and greatly if their masses differ widely.", "The conductivity is a mean over directions, for the perfect lattice as it is at 0 K, whether or not that survives to this temperature.", "The force constants were fitted to the forces in 38 randomly displaced supercells, with Born charges found by perturbation theory with r²SCAN.", "The strongest bonds set the cubic forces' share, which says little of a loosely held atom.", "The carriers' medians are weighted by the heat that each mode carries, and that of the free path needn't be the product of the other two. These medians follow whichever modes still carry the heat, so more scattering can raise them.", "Branches are counted from the lowest at each wavevector.", "The phonons' mesh has 126 wavevectors, and a listed mode's share of the heat is that of all its equivalent wavevectors together. The modes nearest Γ also stand for the longer waves that the mesh misses, so their shares, and those of the lowest frequencies, depend on the mesh.", "Tunnelling between branches is in the conductivity, and is left out of the shares of the heat and of the medians.", "An element's sites are numbered in the order in which the structure lists them.", "Wavevectors q are in the reciprocal axes of the conventional cell.", "The remaining notes are on the crystal's structure and ground state.", "The gap in r²SCAN is typically 20 to 30% too narrow, by our tests."], "caution": "Some of these results are doubtful; see the notes after them.", "values": {"conductivity_W_per_m_K": 2.0, "conductivity_by_axis_W_per_m_K": {"a": 1.9, "b": 1.9, "c": 2.2}, "isotopically_pure_conductivity_W_per_m_K": 2.0, "conductivity_in_100_nm_grains_W_per_m_K": 1.8, "conductivity_by_axis_within_one_100_nm_grain_W_per_m_K": {"a": 1.6, "b": 1.6, "c": 2.1}, "frequency_below_which_heat_is_carried_in_100_nm_grains_cm-1": {"50%": 56, "90%": 253}, "percent_of_heat_by_the_lowest_three_branches_in_100_nm_grains": 62, "lattice_thermal_diffusivity_mm2_per_s": 0.73, "isochoric_heat_capacity_MJ_per_m3_K": 2.78, "heat_carriers": {"median_free_path_nm": 20, "median_speed_km_per_s": 2.8, "median_lifetime_ps": 5.0, "percent_of_heat_capacity_that_carries_half_the_heat": 0.36}, "frequency_below_which_heat_is_carried_cm-1": {"50%": 49, "90%": 204}, "percent_of_heat_by_frequency_cm-1": {"0 to 50": 53, "50 to 100": 26, "100 to 150": 7, "150 to 200": 3, "200 to 250": 2, "250 to 300": 2, "300 to 350": 3, "over 350": 4}, "percent_of_heat_by_branch": {"1": 21, "2": 24, "3": 24, "4": 4, "5": 2, "6": 1, "7 to 114": 24}, "modes_that_carry_the_most_heat": [{"branch": 3, "at": "q = (1/3, 0, 0)", "equivalent_wavevectors": 4, "frequency_cm-1": 48, "speed_km_per_s": 5.6, "lifetime_ps": 12, "percent_of_heat": 14.3}, {"branch": 2, "at": "q = (1/3, 0, 1/7)", "equivalent_wavevectors": 8, "frequency_cm-1": 43, "speed_km_per_s": 3.3, "lifetime_ps": 8.1, "percent_of_heat": 5.6}, {"branch": 2, "at": "q = (1/3, 0, 0)", "equivalent_wavevectors": 4, "frequency_cm-1": 25, "speed_km_per_s": 3.1, "lifetime_ps": 14, "percent_of_heat": 5.1}, {"branch": 2, "at": "q = (1/3, 1/3, 0)", "equivalent_wavevectors": 4, "frequency_cm-1": 39, "speed_km_per_s": 3.1, "lifetime_ps": 13, "percent_of_heat": 4.3}, {"branch": 3, "at": "q = (1/3, 0, 1/7)", "equivalent_wavevectors": 8, "frequency_cm-1": 64, "speed_km_per_s": 4.3, "lifetime_ps": 3.5, "percent_of_heat": 4.2}, {"branch": 1, "at": "q = (1/3, 0, 0)", "equivalent_wavevectors": 4, "frequency_cm-1": 21, "speed_km_per_s": 2.7, "lifetime_ps": 15, "percent_of_heat": 4.1}, {"branch": 3, "at": "q = (0, 0, 1/7)", "equivalent_wavevectors": 2, "frequency_cm-1": 55, "speed_km_per_s": 5.9, "lifetime_ps": 6.0, "percent_of_heat": 4.1}, {"branch": 1, "at": "q = (1/3, 0, 1/7)", "equivalent_wavevectors": 8, "frequency_cm-1": 33, "speed_km_per_s": 2.8, "lifetime_ps": 7.7, "percent_of_heat": 3.9}], "heat_capacity_weighted_anharmonic_linewidth_percent_of_frequency": 6.4, "cubic_forces_at_classical_thermal_displacements_percent_of_harmonic": 20, "four_phonon_percent_of_heat_carrying_phonons_scattering": 12, "tunnelling_percent_of_conductivity": 42}, "structure": {"cell": {"a": 13.761, "c": 5.707}, "sites": [["Ba", "2a", 0, 0, 0], ["Ba", "8h", 0.1391, 0.4652, 0], ["Y", "8h", 0.1674, 0.7523, 0], ["Y", "8h", 0.3573, 0.5883, 0], ["Zn", "8h", 0.0408, 0.2511, 0], ["O", "2b", 0, 0, 0.5], ["O", "8h", 0.0367, 0.6283, 0], ["O", "16i", 0.0475, 0.8219, 0.2489], ["O", "16i", 0.1474, 0.2584, 0.2468]], "relaxed_in": "r²SCAN", "starting_structure": "a calculated one from the Materials Project"}, "ground_state": {"method": "r²SCAN", "program": "dft", "energy_above_hull_meV_per_atom": 0, "magnetic_order": "none"}, "notes_on_the_results": {"notes": ["The conductivity would be 8% higher without four-phonon scattering, and unchanged in the relaxation-time approximation.", "Our own correction for the longest sound waves, which phono3py's mesh samples poorly, gives 13% of the conductivity.", "The grains' walls are taken to scatter every phonon. The conductivity in grains includes 0.85 W/(m K) of tunnelling, which was calculated again with the walls' scattering added to the modes' widths. The values by axis within one grain include tunnelling.", "Tunnelling isn't calculated again for the mean values without four-phonon scattering and with one isotope of each element, but is held at 0.85 W/(m K).", "By the fitted force constants, the lowest optical mode at Γ is 70 cm⁻¹, moving the atoms mostly perpendicular to c, with 89% of its kinetic energy on Ba (89% on Ba2); and the lowest mode of the waves that double the cell, at q = (1/2, 1/2, 0), is 41 cm⁻¹, moving the atoms mostly along c, with 41% of its kinetic energy on Y (22% on Y2 and 18% on Y1), 26% on Ba (16% on Ba2 and 11% on Ba1), 19% on O and 14% on Zn. A mode can be low because its atoms are heavy, so these shares needn't show which atom is held most loosely.", "At 600 K its phonons are strongly damped. Heat then also shifts their frequencies, which is left out, and can change the value by a third or more.", "A separate calculation of its harmonic spectrum, by frozen waves, found no imaginary mode at its own wavevectors."]}, "run_times": {"this_property": ["Drawing of randomly displaced supercells: 3 s on 4 vCPUs (AMD EPYC).", "r²SCAN single point, 40 runs: from 12 s (114 atoms, 3 k-points) to 1.8 min (152 atoms, 4 k-points) on 16 vCPUs, summing to 19 min.", "r²SCAN single point, 2 runs (114 atoms, 1 k-point): 20 to 21 s each on 4 vCPUs (AMD EPYC).", "r²SCAN DFPT permittivity and Born charges with their ground state (38 atoms, 24 k-points, further k-points of its own for the field's response): 43 s on 16 vCPUs (AMD EPYC).", "phono3py and FourPhonon, phonon Boltzmann transport with three-phonon scattering and randomly sampled four-phonon processes, after a fit of force constants to given forces (38 atoms, 126 three-phonon q-points): 5.9 min on 16 vCPUs (AMD EPYC).", "Together these used 6.8 vCPU-hours."]}}